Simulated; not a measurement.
{"formula": "MgAgSb", "space_group": "I-4c2", "property": "band gap under pressure", "method": {"name": "r²SCAN, from cells of slightly less and more volume with the shape and atoms relaxed, at 0 K", "program": "dft", "known_error": "In our tests of r²SCAN on nine mostly stiff crystals without moments, the gap's dE/d ln V was on average 1.0 eV from the measured one and its dE/dP 7 meV per GPa, though a soft crystal's error per GPa can be many times that."}, "notes": ["The slopes leave out spin–orbit coupling, which can change them."], "caution": "Some of these results are doubtful; see the notes after them.", "structure": {"cell": {"a": 9.221, "c": 12.653}, "sites": [["Mg", "16i", 0.0276, 0.2809, 0.1133], ["Ag", "4a", 0, 0, 0.25], ["Ag", "4b", 0, 0, 0], ["Ag", "8e", 0.2801, 0.2801, 0.25], ["Sb", "16i", 0.0267, 0.2661, 0.3832]], "relaxed_in": "r²SCAN", "starting_structure": "a measured one from the Crystallography Open Database"}, "values": {"gap_slope_with_pressure_meV_per_GPa": 38.1, "gap_slope_with_log_volume_eV": -2.39, "least_direct_gap_slope_with_log_volume_eV": -2.61, "hydrostatic_bulk_modulus_GPa": 62.7}, "ground_state": {"method": "r²SCAN", "program": "dft", "energy_above_hull_meV_per_atom": 23, "band_gap_eV": 0.24, "band_gap_with_spin_orbit_eV": 0.23, "magnetic_order": "none"}, "notes_on_the_results": {"notes": ["With 1% less and more volume (steps of 0.01 in ln V), and the shape and atoms relaxed, the pressure changes by +0.64 and −0.61 GPa, which is a bulk modulus of 62.7 GPa. Each 1% of volume changes a by 0.29% and c by 0.41%.", "The r²SCAN gap changes by +24 meV when squeezed and by −24 meV when stretched, so dE/d ln V is −2.39 eV and dE/dP is 38.1 meV per GPa.", "The least direct gap changes by +27 meV when squeezed and by −26 meV when stretched, so its dE/d ln V is −2.61 eV and its dE/dP is 41.6 meV per GPa.", "Its elastic constants didn't settle whether the structure is mechanically stable, and these results are for it with its symmetry kept.", "The remaining notes are on the crystal's structure and ground state.", "In r²SCAN, a gap as narrow as this crystal's is often half the real one, or less."]}, "run_times": {"this_property": ["r²SCAN relaxation in a fixed cell, 7 runs (24 atoms, 75 k-points): from 21 s (1 step) to 41 s (3 steps) on 16 vCPUs (AMD EPYC), summing to 3.4 min.", "r²SCAN single point with band energies, 3 runs (24 atoms, 75 k-points, bands at 41 k-points): 38 to 42 s each on 16 vCPUs (AMD EPYC), summing to 2.0 min.", "Together these used 87 vCPU-minutes."]}}